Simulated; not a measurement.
{"material": "amorphous Al₇₅Te₂₅ oxide", "nominal_atomic_percent": {"Al": 28.57, "O": 61.9, "Te": 9.52}, "how_its_cells_were_made": "The learned potential PET-MAD-S 1.6 cooled 6 melts of about 98 atoms (starting temperature 3100 to 3800 K) at 69 to 83 K/ps, with its pressure corrected to DFT's, to 45% of their starting temperature, and then to 300 K in a few ps. VASP, in r²SCAN+rVV10 without spin, then relaxed each glass's atoms and volume at 0 K. Springs kept the hot anions from pairing. So fast a quench leaves more disorder than a real glass has, and the composition may really crystallise or unmix.", "cell": "Number 1 of 6. One cell's values scatter about the glass's.", "atoms_in_the_cell": {"Al": 28, "O": 60, "Te": 9}, "structure": {"method": "A learned potential's quench, last relaxed in r²SCAN+rVV10 by our DFT code.", "cubic_cell_side_angstrom": 10.541, "positions_angstrom": {"Al": [[10.48, 6.24, 4.05], [2.38, 0.43, 4.45], [7.28, 10.13, 1.45], [0.86, 8.49, 3.21], [6.34, 4.68, 6.49], [7.42, 4.83, 3.58], [9.78, 9.33, 0.08], [3.28, 3.93, 7.36], [2.63, 5.9, 2.4], [6.34, 3.35, 9.34], [1.9, 0.89, 7.74], [2.5, 6.49, 5.63], [4.95, 1.96, 5.59], [4.59, 9.22, 5.93], [3.23, 8.19, 8.51], [4.79, 0.13, 0.75], [3.55, 2.6, 9.69], [4.85, 6.36, 4.47], [3.26, 5.81, 10.2], [0.36, 4.66, 1.29], [4.28, 8.89, 2.78], [5.86, 6.02, 1.7], [8.73, 7.16, 1.79], [6.29, 2.77, 1.35], [7.65, 1.34, 3.66], [8.29, 5.0, 10.46], [2.16, 8.56, 0.84], [10.26, 0.25, 5.29]], "O": [[4.16, 5.89, 1.21], [6.36, 10.47, 10.4], [2.07, 7.44, 7.35], [9.85, 7.61, 3.09], [0.88, 9.9, 4.18], [6.39, 1.6, 4.77], [10.42, 3.81, 7.13], [5.11, 3.03, 10.47], [9.27, 0.46, 10.48], [6.4, 2.04, 8.21], [1.39, 0.76, 6.03], [7.29, 1.38, 1.9], [4.57, 0.52, 6.63], [7.87, 9.98, 3.33], [3.29, 5.63, 4.07], [4.07, 7.43, 5.66], [9.51, 1.26, 4.0], [0.94, 5.34, 2.94], [8.36, 8.67, 0.93], [4.43, 6.71, 8.97], [4.65, 8.91, 7.77], [4.74, 1.61, 1.91], [8.9, 5.28, 8.84], [10.14, 6.74, 7.05], [9.49, 5.77, 0.97], [6.32, 9.3, 5.59], [6.42, 6.51, 6.76], [6.27, 4.81, 8.41], [9.12, 9.42, 5.67], [1.88, 5.33, 0.74], [2.52, 2.35, 0.54], [10.39, 3.19, 2.23], [10.44, 3.54, 10.34], [6.15, 5.19, 4.76], [4.82, 3.6, 6.47], [3.52, 1.93, 4.52], [2.2, 5.01, 6.56], [10.26, 8.41, 9.18], [5.67, 9.67, 2.04], [7.82, 3.68, 6.42], [0.6, 1.38, 8.86], [2.37, 7.75, 2.45], [4.23, 0.7, 9.54], [1.12, 7.27, 4.8], [3.42, 9.65, 1.23], [0.56, 9.09, 1.25], [3.69, 9.68, 4.34], [7.57, 3.42, 0.05], [8.11, 3.17, 3.6], [3.32, 4.37, 9.11], [6.83, 6.08, 0.13], [6.17, 4.28, 2.28], [2.07, 9.71, 8.29], [9.35, 1.3, 6.54], [5.15, 7.33, 3.04], [2.5, 7.56, 10.02], [9.14, 5.2, 4.31], [2.93, 2.29, 7.97], [1.95, 1.15, 2.82], [7.43, 6.38, 2.62]], "Te": [[8.86, 2.69, 7.62], [6.3, 6.8, 8.62], [3.16, 2.52, 2.5], [9.96, 3.19, 4.06], [0.48, 8.55, 7.45], [0.17, 5.34, 8.22], [7.75, 8.63, 4.67], [5.75, 0.19, 8.37], [0.29, 1.68, 0.17]]}}, "density": {"method": "The volume that VASP's r²SCAN+rVV10 gave after the learned potential's quench.", "known_error": "It was 4% from the measured density (root mean square) in 45 oxide glasses and dense films.", "g_per_cm3": 4.06}, "thermal_conductivity": {"method": "Calculated by the harmonic theory of Allen and Feldman, in r²SCAN+rVV10 without spin, by our plane-wave PAW DFT code. That relaxed the cell's atoms again at its volume, to 0.003 eV/Å, and found its force constants by perturbation theory, at 500 eV and Γ. They were interpolated to 4×4×4 wavevectors, with the long-ranged forces of the Born charges. A mode's diffusivity sums its couplings to the others by the heat flux, and we gave that sum's delta function a Gaussian's standard deviation of 1.4 meV, which is four spacings of the lower half of the modes. The modes have Bose–Einstein statistics, and the structure is frozen at every temperature. Anharmonicity, the long free paths of sound waves, any electrons' heat and a film's interfaces are left out.", "known_error": "It usually reads low, and it failed its check on films. For about 55 bulk oxide glasses at room temperature, it gave a median 0.8 of the measured value, and 0.65 to 1.1 for eight in ten. About a quarter of those were measured as diffusivities, which we multiplied by our own heat capacities. For 19 oxide and nitride films the median was 0.8 too, but that range was 0.5 to 1.6, and it predicted the changes between one laboratory's films no better than assuming none. In–Zn and In–Ga–Zn oxides read 0.45 to 0.75, and no oxide of Hf or Zr could be checked. Other temperatures are nearly unchecked, and the cold values can be much lower still, as Si₃N₄'s was at 100 K.", "at_300_k_w_per_m_k": 0.988, "along_x_y_and_z_at_300_k_w_per_m_k": [1.05, 0.921, 0.997], "by_temperature_w_per_m_k": {"100 K": 0.391, "150 K": 0.605, "200 K": 0.772, "250 K": 0.896, "300 K": 0.988, "400 K": 1.11, "500 K": 1.17, "600 K": 1.22}}, "dielectric_response": {"method": "Perturbation theory in r²SCAN+rVV10 by our DFT code, on a shifted 2×2×2 mesh, with the ions' part from the harmonic modes at Γ. One soft mode can dominate that part in a cell.", "known_error": "These weren't themselves checked against measurements. In 356 oxide cells both constants were a median 2% above those of a method in VASP, whose static constant erred by about 25% against measured oxides. That one was 1.6 to 1.8 times too high for five of nine films with much La or Zr, and only 0.4 to 0.6 of the four highest measured constants, those of Nb₂O₅, SrTa₂O₆, LaLuO₃ and a bismuth borate.", "electronic_dielectric_constant": 3.35, "static_dielectric_constant": 10.6, "mean_born_charges_e": {"Al": 2.9, "O": -1.93, "Te": 3.85}}, "run_times": ["r²SCAN+rVV10 relaxation, perturbation theory with a field and Allen–Feldman sums in our DFT code (97 atoms): 348 s on 16 vCPUs (AMD EPYC)."]}